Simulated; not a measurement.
{"formula": "Pb2Pd(SeO3)2Cl2", "space_group": "P2_1/c", "property": "Bader charges", "method": {"name": "r²SCAN, with Bader's analysis of the density", "program": "our DFT code", "known_error": "In our tests on over 100 crystals, our DFT code's and VASP's mean charges of an element differed by 0.01 e in the median, and by about 0.3 e at most, in perchlorates, where our DFT code's match a calculation with all the electrons."}, "notes": ["Sites are numbered by element in the order of the structure's list, and are given only where an element's atoms differ by 0.05 e or more.", "A Bader charge is not an oxidation state: in a salt it's usually smaller, and in an alloy it also counts how the atoms share the space.", "Our own script averages the atoms' charges, and gives any maximum of the density on a bond between two like atoms of a non-metal or metalloid to those atoms.", "The values leave out spin–orbit coupling.", "The remaining notes are on the crystal's structure and ground state.", "In our tests on compounds of Rh, Ir, Pd, Pt or Au with oxygen or a halogen, the gap in r²SCAN was typically 30 to 50% narrower than HSE06's, which may itself be too wide."], "structure": {"cell": {"a": 8.354, "b": 5.285, "c": 13.144, "beta": 124.04}, "sites": [["Pb", "4e", 0.3365, 0.0591, 0.8063], ["Pd", "2a", 0, 0, 0], ["Se", "4e", 0.2894, 0.0371, 0.5258], ["Cl", "4e", 0.0593, 0.5844, 0.6903], ["O", "4e", 0.1723, 0.2003, 0.5807], ["O", "4e", 0.4309, 0.2348, 0.0242], ["O", "4e", 0.4391, 0.6152, 0.1621]], "relaxed_in": "r²SCAN", "starting_structure": "a calculated one from the Materials Project"}, "values": {"mean_charges_e": {"Pb": 1.49, "Pd": 0.82, "Se": 2.04, "Cl": -0.56, "O": -1.13}, "charges_of_unlike_sites_e": {"O1": -1.07, "O2": -1.16, "O3": -1.15}, "mean_basin_volumes_Å3": {"Pb": 22.7, "Pd": 18.8, "Se": 16.1, "Cl": 27.3, "O": 14.9}}, "ground_state": {"method": "r²SCAN", "program": "our DFT code", "energy_above_hull_meV_per_atom": 0, "magnetic_order": "none"}, "run_times": {"this_property": ["Our DFT code, r²SCAN single point with Bader charges (26 atoms, 90 k-points): 28 s on 16 vCPUs (AMD EPYC)."]}}